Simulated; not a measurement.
{"formula": "CaSi2B2O8", "space_group": "Pnma", "property": "the electronic and static permittivities, Born charges and optical vibrations at Γ", "method": {"name": "the dielectric response, starting from the crystal as relaxed in revPBE+D3", "program": "our DFT code", "run_in": "revPBE+D3", "as_run": ["Our DFT code calculated the response to a field and the vibrations at Γ by perturbation theory in revPBE+D3, for the relaxed crystal."], "by_quantity": ["birefringence: revPBE+D3, of the electrons alone, at long wavelengths; in size", "refractive index: revPBE+D3, of the electrons alone, at long wavelengths"], "in_general": "Perturbation theory gives the electronic permittivity and, except in most magnets, the Born charges. Where it can't take the ground state's functional, another stands in. Harmonic vibrations give the ions' part. Against measurements, r²SCAN's electronic permittivity was typically 5% off (HSE06's 2%), at worst 31% high or 66% low, and the top frequency 3%. Across 120 crystals, r²SCAN's static permittivity was typically 4% off below 20, and 21% above. Our DFT code gives the electrons' response and force constants. A repeat uses VASP. Our own scripts take slopes where runs give only forces or Berry phases, impose symmetry and sum rules, find the modes, and apply Gonze and Lee's formulas."}, "notes": ["Our DFT code calculated the response to a field and the vibrations at Γ by perturbation theory in revPBE+D3, for the relaxed crystal."], "structure": {"cell": {"a": 8.011, "b": 7.782, "c": 8.808}, "sites": [["Ca", "4c", 0.119, 0.25, 0.0768], ["Si", "8d", 0.0515, 0.0568, 0.6926], ["B", "8d", 0.2436, 0.0804, 0.4197], ["O", "4c", 0.3214, 0.25, 0.428], ["O", "4c", 0.4789, 0.25, 0.8373], ["O", "8d", 0.1013, 0.081, 0.3147], ["O", "8d", 0.1248, 0.0445, 0.8661], ["O", "8d", 0.1952, 0.0059, 0.5691]], "relaxed_in": "revPBE+D3", "starting_structure": "a measured one from the Crystallography Open Database"}, "values": {"electronic_permittivity": 2.83, "static_permittivity": 7.3, "refractive_index": 1.681, "birefringence": 0.007, "lowest_optical_vibration_at_Γ_in_cm⁻¹": 102, "highest_vibration_at_Γ_without_the_longitudinal_shift_in_cm⁻¹": 1147, "highest_vibration_at_Γ_with_the_longitudinal_shift_in_cm⁻¹": 1181}, "notes_on_the_results": {"notes": ["Electronic permittivity ε∞, with the ions held: 2.81 along a, 2.84 along b and 2.83 along c, with a mean of 2.83. Well below the gap and above the vibrations, the mean gives a refractive index of 1.681, and the birefringence is 0.007.", "Born charges in e, as means over directions, with their range over an element's sites: Ca +2.55, Si +3.22, B +2.53, O −1.78 to −1.70.", "Static permittivity, with the ions free and the cell held: 7.17 along a, 7.49 along b and 7.27 along c, with a mean of 7.31. Of the 4.48 that the ions add to the mean, 0.69 comes from the vibration at 195 cm⁻¹ (kinetic energy 78% Ca and 14% O), 0.51 from that at 196 cm⁻¹ (73% Ca and 21% O) and 0.46 from that at 204 cm⁻¹ (78% Ca and 16% O). The lowest vibration that adds 0.1 or more is at 102 cm⁻¹ (74% O and 16% Si), and adds 0.15. The polar vibrations' mean frequency, weighted by what each adds and taken over inverse squares, is 237 cm⁻¹.", "Optical vibrations at Γ, without the longitudinal shift, run from 102 to 1147 cm⁻¹, and number 153. The lowest one's kinetic energy is 74% O and 16% Si, and the highest one's 50% O and 42% B. With the field that a long polar wave brings, the highest frequency in any direction is 1181 cm⁻¹, and that vibration's kinetic energy is 51% O, 34% B and 15% Si."]}, "run_times": {"this_calculation": ["Our DFT code, revPBE+D3 DFPT Γ-point phonons, permittivity and Born charges with their ground state (52 atoms, 3×3×3 k-mesh, further k-points of its own for the field's response): 90 s on 16 vCPUs (AMD EPYC)."]}}